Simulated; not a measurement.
{"formula": "WMo2Te6", "space_group": "P3m1", "property": "Bader charges", "method": {"name": "r²SCAN+rVV10, with Bader's analysis of the density", "program": "our DFT code", "known_error": "In our tests on over 100 crystals, our DFT code's and VASP's mean charges of an element differed by 0.01 e in the median, and by about 0.3 e at most, in perchlorates, where our DFT code's match a calculation with all the electrons."}, "notes": ["A Bader charge is not an oxidation state: in a salt it's usually smaller, and in an alloy it also counts how the atoms share the space.", "Our own script averages the atoms' charges, and gives any maximum of the density on a bond between two like atoms of a non-metal or metalloid to those atoms.", "The values leave out spin–orbit coupling.", "The remaining notes are on the crystal's structure and ground state.", "Without spin–orbit coupling, a narrow gap in r²SCAN+rVV10 of a compound of Sb, Te, Hg or Tl can be too wide as well as too narrow.", "With spin–orbit coupling a gap in r²SCAN+rVV10 is usually too narrow, so it needn't be nearer the real one than the gap without."], "values": {"mean_charges_e": {"W": 0.73, "Mo": 0.68, "Te": -0.35}, "mean_basin_volumes_Å3": {"W": 16.8, "Mo": 16.1, "Te": 31.7}}, "structure": {"cell": {"a": 3.54, "c": 22.029}, "sites": [["W", "1a", 0, 0, 0], ["Mo", "1a", 0, 0, 0.3557], ["Mo", "1b", "1/3", "2/3", 0.6777], ["Te", "1a", 0, 0, 0.5962], ["Te", "1a", 0, 0, 0.7592], ["Te", "1b", "1/3", "2/3", 0.0816], ["Te", "1b", "1/3", "2/3", 0.2743], ["Te", "1b", "1/3", "2/3", 0.4372], ["Te", "1b", "1/3", "2/3", 0.9183]], "relaxed_in": "r²SCAN+rVV10", "starting_structure": "a calculated one from the Alexandria database"}, "ground_state": {"method": "r²SCAN+rVV10", "program": "our DFT code", "energy_above_hull_meV_per_atom": 22, "magnetic_order": "none"}, "run_times": {"this_property": ["Our DFT code, r²SCAN+rVV10 single point with Bader charges (9 atoms, 225 k-points): 46 s on 4 vCPUs (AMD EPYC)."]}}